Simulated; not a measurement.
{"material": "amorphous Ga₀.₆Zr₀.₄O₁.₇ on 4H-SiC", "family": "amorphous insulators on GaN and silicon carbide", "design": {"channel": "4H-SiC", "host": "Ga", "guest": "Zr", "share": 0.4, "nitrogen": 0}, "what": "one periodic stack of amorphous Ga₀.₆Zr₀.₄O₁.₇ and 4H-SiC(0001), with two interfaces", "formula": "Ga24Zr16C120H24O80Si120", "method": "Quenched from the melt with the learned potential PET-MAD, and partly relaxed in r²SCAN with the channel's inner planes held. The barriers use this stack's line-up, HSE06 edges for the channel, and dielectric-dependent PBE0 edges for the vibrating glass. The channel is two mirrored halves, whose backs are capped with hydrogen and face each other across a gap.", "check_against_measurements": {"summary": "Barriers for holes were compared with 18 photoemission values from three groups, mostly of simple oxides on GaN. A change of insulator within one group's values was 0.63 eV off, against 1.03 eV for predicting no change, but among the metal oxides alone it was hardly better than predicting no change. Barriers for electrons failed the same check (1.6 eV off, no better than no change), and oxynitrides, the interface's own dipole and the other properties are unchecked.", "properties": {"barrier for holes": {"bar": "missed, with an error in a change of 0.63 eV, where 0.5 was allowed and predicting no change gives 1.03", "least_change_taken_as_resolved": "0.65 eV"}}, "failed": {"barrier for electrons": "an error in a change of 1.63 eV, against a bar of 0.50 and 1.60 for predicting no change"}}, "known_limit": "Against 12 measured cases on GaN and SiC, ten of this method's conduction edges were within about 0.8 eV, as often high as low. MgO's was about 3 eV too low, and that of an oxide of Al and Ti 1.5 eV too high. So a change in the barrier for electrons between insulators was no better than predicting none.", "caveats": ["By our own rule, a cell is partly crystallised if its cations' strongest Bragg peak is over half a perfect crystal's. Glassy ones have 0.15 to 0.4 of it, and some lie between.", "The hybrid's gaps of these glasses can miss those of real films by about 2 eV either way. Silica's is 9.9 eV against a measured 8.9 (Afanas'ev and Stesmans, 2000), and MgO's barriers on GaN are 2.3 eV for holes and 0.1 for electrons, against a measured 1.2 and 2.8 (Supardan and colleagues, 2019)."], "quench_ps": 13.8, "partly_crystallised": false, "strongest_bragg_peak_of_the_cations": 0.412, "barriers_ev": {"electrons": -0.117, "holes": 2.268}, "r2scan_gap_at_one_k_point_ev": 2.423, "largest_force_left_ev_angstrom": 0.104, "structure_from_learned_potential": {"lattice_angstrom": [[9.228, 5.328, 0.0], [-9.228, 5.328, 0.0], [0.0, 0.0, 45.142]], "sites_fractional": [["Si", 0.9961, 0.4964, 0.607], ["Si", 0.1664, 0.832, 0.6069], ["Si", 0.9957, 0.9957, 0.6079], ["Si", 0.163, 0.3319, 0.6078], ["Si", 0.3304, 0.6658, 0.6075], ["Si", 0.3336, 0.1654, 0.6074], ["Si", 0.4957, 0.4977, 0.6074], ["Si", 0.6656, 0.8346, 0.607], ["Si", 0.4959, 0.9983, 0.6074], ["Si", 0.6659, 0.337, 0.6081], ["Si", 0.834, 0.6654, 0.6076], ["Si", 0.8324, 0.1625, 0.6075], ["C", 0.1637, 0.6642, 0.5935], ["C", 0.3314, 0.9986, 0.593], ["C", 0.1649, 0.1645, 0.5945], ["C", 0.3304, 0.4995, 0.5936], ["C", 0.4979, 0.8324, 0.5933], ["C", 0.4986, 0.3325, 0.593], ["C", 0.6657, 0.6662, 0.5944], ["C", 0.8321, 0.9982, 0.5928], ["C", 0.6652, 0.1667, 0.5949], ["C", 0.832, 0.4991, 0.593], ["C", 1.0, 0.8322, 0.5933], ["C", 0.9964, 0.3307, 0.593], ["Si", 0.166, 0.6661, 0.5515], ["Si", 0.3329, 0.9998, 0.5513], ["Si", 0.1663, 0.1662, 0.552], ["Si", 0.3327, 0.4999, 0.5517], ["Si", 0.4996, 0.8331, 0.5515], ["Si", 0.4998, 0.3331, 0.5515], ["Si", 0.6665, 0.6666, 0.5519], ["Si", 0.8333, 0.9998, 0.5513], ["Si", 0.6665, 0.1669, 0.5521], ["Si", 0.833, 0.4997, 0.5514], ["Si", 0.0, 0.8332, 0.5515], ["Si", 0.9992, 0.3328, 0.5514], ["C", 0.1667, 0.5, 0.5375], ["C", 0.3333, 0.8333, 0.5375], ["C", 0.1667, 1.0, 0.5375], ["C", 0.3333, 0.3333, 0.5375], ["C", 0.5, 0.6667, 0.5375], ["C", 0.5, 0.1667, 0.5375], ["C", 0.6667, 0.5, 0.5375], ["C", 0.8333, 0.8333, 0.5375], ["C", 0.6667, 1.0, 0.5375], ["C", 0.8333, 0.3333, 0.5375], ["C", 0.0, 0.6667, 0.5375], ["C", 0.0, 0.1667, 0.5375], ["Si", 0.1667, 0.5, 0.4955], ["Si", 0.3333, 0.8333, 0.4955], ["Si", 0.1667, 1.0, 0.4955], ["Si", 0.3333, 0.3333, 0.4955], ["Si", 0.5, 0.6667, 0.4955], ["Si", 0.5, 0.1667, 0.4955], ["Si", 0.6667, 0.5, 0.4955], ["Si", 0.8333, 0.8333, 0.4955], ["Si", 0.6667, 1.0, 0.4955], ["Si", 0.8333, 0.3333, 0.4955], ["Si", 0.0, 0.6667, 0.4955], ["Si", 0.0, 0.1667, 0.4955], ["C", 0.1667, 0.6667, 0.4815], ["C", 0.3333, 0.0, 0.4815], ["C", 0.1667, 0.1667, 0.4815], ["C", 0.3333, 0.5, 0.4815], ["C", 0.5, 0.8333, 0.4815], ["C", 0.5, 0.3333, 0.4815], ["C", 0.6667, 0.6667, 0.4815], ["C", 0.8333, 0.0, 0.4815], ["C", 0.6667, 0.1667, 0.4815], ["C", 0.8333, 0.5, 0.4815], ["C", 0.0, 0.8333, 0.4815], ["C", 0.0, 0.3333, 0.4815], ["Si", 0.1667, 0.6667, 0.4397], ["Si", 0.3333, 0.0, 0.4397], ["Si", 0.1667, 0.1667, 0.4397], ["Si", 0.3333, 0.5, 0.4397], ["Si", 0.5, 0.8333, 0.4397], ["Si", 0.5, 0.3333, 0.4397], ["Si", 0.6667, 0.6667, 0.4397], ["Si", 0.8333, 0.0, 0.4397], ["Si", 0.6667, 0.1667, 0.4397], ["Si", 0.8333, 0.5, 0.4397], ["Si", 0.0, 0.8333, 0.4397], ["Si", 0.0, 0.3333, 0.4397], ["C", 1.0, 0.5, 0.4259], ["C", 0.1667, 0.8333, 0.4259], ["C", 0.0, 0.0, 0.4259], ["C", 0.1667, 0.3333, 0.4259], ["C", 0.3333, 0.6667, 0.4259], ["C", 0.3333, 0.1667, 0.4259], ["C", 0.5, 0.5, 0.4259], ["C", 0.6667, 0.8333, 0.4259], ["C", 0.5, 1.0, 0.4259], ["C", 0.6667, 0.3333, 0.4259], ["C", 0.8333, 0.6667, 0.4259], ["C", 0.8333, 0.1667, 0.4259], ["Si", 1.0, 0.5, 0.384], ["Si", 0.1667, 0.8333, 0.384], ["Si", 0.0, 0.0, 0.384], ["Si", 0.1667, 0.3333, 0.384], ["Si", 0.3333, 0.6667, 0.384], ["Si", 0.3333, 0.1667, 0.384], ["Si", 0.5, 0.5, 0.384], ["Si", 0.6667, 0.8333, 0.384], ["Si", 0.5, 1.0, 0.384], ["Si", 0.6667, 0.3333, 0.384], ["Si", 0.8333, 0.6667, 0.384], ["Si", 0.8333, 0.1667, 0.384], ["C", 0.1667, 0.6667, 0.37], ["C", 0.3333, 0.0, 0.37], ["C", 0.1667, 0.1667, 0.37], ["C", 0.3333, 0.5, 0.37], ["C", 0.5, 0.8333, 0.37], ["C", 0.5, 0.3333, 0.37], ["C", 0.6667, 0.6667, 0.37], ["C", 0.8333, 0.0, 0.37], ["C", 0.6667, 0.1667, 0.37], ["C", 0.8333, 0.5, 0.37], ["C", 0.0, 0.8333, 0.37], ["C", 0.0, 0.3333, 0.37], ["H", 0.1667, 0.6667, 0.3463], ["H", 0.3333, 0.0, 0.3463], ["H", 0.1667, 0.1667, 0.3463], ["H", 0.3333, 0.5, 0.3463], ["H", 0.5, 0.8333, 0.3463], ["H", 0.5, 0.3333, 0.3463], ["H", 0.6667, 0.6667, 0.3463], ["H", 0.8333, 0.0, 0.3463], ["H", 0.6667, 0.1667, 0.3463], ["H", 0.8333, 0.5, 0.3463], ["H", 0.0, 0.8333, 0.3463], ["H", 0.0, 0.3333, 0.3463], ["Si", 0.9981, 0.5027, 0.9993], ["Si", 0.167, 0.8338, 0.9999], ["Si", 0.0015, 0.9988, 0.0012], ["Si", 0.1619, 0.3291, 0.9988], ["Si", 0.3336, 0.6664, 0.9982], ["Si", 0.3297, 0.1675, 0.0022], ["Si", 0.5027, 0.4989, 0.9981], ["Si", 0.6715, 0.8356, 0.0003], ["Si", 0.5044, 0.0009, 0.0016], ["Si", 0.6644, 0.3336, 0.0005], ["Si", 0.8346, 0.6678, 0.9998], ["Si", 0.8312, 0.1679, 0.0003], ["C", 0.1672, 0.6671, 0.013], ["C", 0.3344, 0.9993, 0.0138], ["C", 0.164, 0.1667, 0.0151], ["C", 0.333, 0.4985, 0.0117], ["C", 0.5014, 0.832, 0.0135], ["C", 0.4992, 0.3336, 0.0143], ["C", 0.6676, 0.6672, 0.0133], ["C", 0.8353, 0.0028, 0.0142], ["C", 0.6667, 0.1683, 0.0148], ["C", 0.8321, 0.5006, 0.014], ["C", 0.0013, 0.8325, 0.0144], ["C", 0.9986, 0.3356, 0.0132], ["Si", 0.1667, 0.6665, 0.0553], ["Si", 0.3333, 0.9995, 0.0559], ["Si", 0.166, 0.167, 0.0562], ["Si", 0.3333, 0.4996, 0.0546], ["Si", 0.5001, 0.8326, 0.0556], ["Si", 0.5001, 0.334, 0.0558], ["Si", 0.6666, 0.6665, 0.0554], ["Si", 0.8338, 0.0007, 0.0559], ["Si", 0.6668, 0.1672, 0.0562], ["Si", 0.8332, 0.5002, 0.0557], ["Si", 0.0003, 0.8329, 0.0559], ["Si", 0.9998, 0.3339, 0.0553], ["C", 0.1667, 0.5, 0.0696], ["C", 0.3333, 0.8333, 0.0696], ["C", 0.1667, 1.0, 0.0696], ["C", 0.3333, 0.3333, 0.0696], ["C", 0.5, 0.6667, 0.0696], ["C", 0.5, 0.1667, 0.0696], ["C", 0.6667, 0.5, 0.0696], ["C", 0.8333, 0.8333, 0.0696], ["C", 0.6667, 1.0, 0.0696], ["C", 0.8333, 0.3333, 0.0696], ["C", 0.0, 0.6667, 0.0696], ["C", 0.0, 0.1667, 0.0696], ["Si", 0.1667, 0.5, 0.1116], ["Si", 0.3333, 0.8333, 0.1116], ["Si", 0.1667, 1.0, 0.1116], ["Si", 0.3333, 0.3333, 0.1116], ["Si", 0.5, 0.6667, 0.1116], ["Si", 0.5, 0.1667, 0.1116], ["Si", 0.6667, 0.5, 0.1116], ["Si", 0.8333, 0.8333, 0.1116], ["Si", 0.6667, 1.0, 0.1116], ["Si", 0.8333, 0.3333, 0.1116], ["Si", 0.0, 0.6667, 0.1116], ["Si", 0.0, 0.1667, 0.1116], ["C", 0.1667, 0.6667, 0.1255], ["C", 0.3333, 0.0, 0.1255], ["C", 0.1667, 0.1667, 0.1255], ["C", 0.3333, 0.5, 0.1255], ["C", 0.5, 0.8333, 0.1255], ["C", 0.5, 0.3333, 0.1255], ["C", 0.6667, 0.6667, 0.1255], ["C", 0.8333, 0.0, 0.1255], ["C", 0.6667, 0.1667, 0.1255], ["C", 0.8333, 0.5, 0.1255], ["C", 0.0, 0.8333, 0.1255], ["C", 0.0, 0.3333, 0.1255], ["Si", 0.1667, 0.6667, 0.1673], ["Si", 0.3333, 0.0, 0.1673], ["Si", 0.1667, 0.1667, 0.1673], ["Si", 0.3333, 0.5, 0.1673], ["Si", 0.5, 0.8333, 0.1673], ["Si", 0.5, 0.3333, 0.1673], ["Si", 0.6667, 0.6667, 0.1673], ["Si", 0.8333, 0.0, 0.1673], ["Si", 0.6667, 0.1667, 0.1673], ["Si", 0.8333, 0.5, 0.1673], ["Si", 0.0, 0.8333, 0.1673], ["Si", 0.0, 0.3333, 0.1673], ["C", 1.0, 0.5, 0.1812], ["C", 0.1667, 0.8333, 0.1812], ["C", 0.0, 0.0, 0.1812], ["C", 0.1667, 0.3333, 0.1812], ["C", 0.3333, 0.6667, 0.1812], ["C", 0.3333, 0.1667, 0.1812], ["C", 0.5, 0.5, 0.1812], ["C", 0.6667, 0.8333, 0.1812], ["C", 0.5, 1.0, 0.1812], ["C", 0.6667, 0.3333, 0.1812], ["C", 0.8333, 0.6667, 0.1812], ["C", 0.8333, 0.1667, 0.1812], ["Si", 1.0, 0.5, 0.2231], ["Si", 0.1667, 0.8333, 0.2231], ["Si", 0.0, 0.0, 0.2231], ["Si", 0.1667, 0.3333, 0.2231], ["Si", 0.3333, 0.6667, 0.2231], ["Si", 0.3333, 0.1667, 0.2231], ["Si", 0.5, 0.5, 0.2231], ["Si", 0.6667, 0.8333, 0.2231], ["Si", 0.5, 1.0, 0.2231], ["Si", 0.6667, 0.3333, 0.2231], ["Si", 0.8333, 0.6667, 0.2231], ["Si", 0.8333, 0.1667, 0.2231], ["C", 0.1667, 0.6667, 0.2371], ["C", 0.3333, 0.0, 0.2371], ["C", 0.1667, 0.1667, 0.2371], ["C", 0.3333, 0.5, 0.2371], ["C", 0.5, 0.8333, 0.2371], ["C", 0.5, 0.3333, 0.2371], ["C", 0.6667, 0.6667, 0.2371], ["C", 0.8333, 0.0, 0.2371], ["C", 0.6667, 0.1667, 0.2371], ["C", 0.8333, 0.5, 0.2371], ["C", 0.0, 0.8333, 0.2371], ["C", 0.0, 0.3333, 0.2371], ["H", 0.1667, 0.6667, 0.2608], ["H", 0.3333, 0.0, 0.2608], ["H", 0.1667, 0.1667, 0.2608], ["H", 0.3333, 0.5, 0.2608], ["H", 0.5, 0.8333, 0.2608], ["H", 0.5, 0.3333, 0.2608], ["H", 0.6667, 0.6667, 0.2608], ["H", 0.8333, 0.0, 0.2608], ["H", 0.6667, 0.1667, 0.2608], ["H", 0.8333, 0.5, 0.2608], ["H", 0.0, 0.8333, 0.2608], ["H", 0.0, 0.3333, 0.2608], ["O", 0.8412, 0.1523, 0.6439], ["O", 0.4897, 0.4578, 0.8992], ["O", 0.2225, 0.5654, 0.8306], ["Ga", 0.8223, 0.9868, 0.6714], ["O", 0.3581, 0.3576, 0.8479], ["O", 0.4666, 0.2264, 0.9182], ["Zr", 0.484, 0.8214, 0.7302], ["Ga", 0.0068, 0.7187, 0.9367], ["O", 0.3391, 0.598, 0.7375], ["Ga", 0.3535, 0.4612, 0.7593], ["Zr", 0.6883, 0.48, 0.7606], ["O", 0.8443, 0.6782, 0.9635], ["Ga", 0.7472, 0.0535, 0.8167], ["Ga", 0.2186, 0.3798, 0.8275], ["O", 0.1393, 0.3066, 0.9632], ["O", 0.6634, 0.8729, 0.8002], ["O", 0.87, 0.4911, 0.7918], ["Ga", 0.5749, 0.4168, 0.9334], ["Zr", 0.3336, 0.2271, 0.8844], ["Zr", 0.9042, 0.635, 0.824], ["O", 0.3506, 0.1633, 0.6437], ["O", 0.6485, 0.9827, 0.694], ["O", 0.4202, 0.8954, 0.9134], ["Ga", 0.165, 0.0254, 0.8144], ["O", 0.7154, 0.3101, 0.7469], ["Ga", 0.372, 0.9957, 0.7632], ["O", 0.7295, 0.1547, 0.9076], ["O", 0.652, 0.798, 0.7418], ["O", 0.6626, 0.8513, 0.6435], ["O", 0.7466, 0.4435, 0.9124], ["O", 0.8094, 0.6823, 0.7435], ["Zr", 0.6405, 0.9698, 0.9308], ["O", 0.8423, 0.8408, 0.6912], ["Ga", 0.8301, 0.5004, 0.671], ["O", 0.3453, 0.053, 0.801], ["O", 0.8485, 0.6643, 0.6437], ["O", 0.7253, 0.6385, 0.7978], ["O", 0.9753, 0.0125, 0.7545], ["O", 0.0736, 0.3251, 0.8559], ["O", 0.5124, 0.4635, 0.7451], ["O", 0.5181, 0.6691, 0.8475], ["O", 0.48, 0.9856, 0.6439], ["O", 0.163, 0.9846, 0.6882], ["O", 0.813, 0.169, 0.9639], ["O", 0.7299, 0.568, 0.8523], ["Zr", 0.4159, 0.7445, 0.8154], ["Zr", 0.092, 0.5215, 0.8692], ["Ga", 0.5011, 0.8365, 0.665], ["O", 0.5092, 0.6834, 0.6924], ["O", 0.6889, 0.8516, 0.964], ["O", 0.5191, 0.4978, 0.9625], ["Zr", 0.3597, 0.0361, 0.9401], ["O", 0.8733, 0.0275, 0.9211], ["Ga", 0.9901, 0.8264, 0.6693], ["O", 0.0002, 0.6649, 0.6875], ["O", 0.5134, 0.0037, 0.9647], ["O", 0.2368, 0.0446, 0.8529], ["O", 0.8928, 0.1987, 0.7898], ["O", 0.1718, 0.8391, 0.9625], ["O", 0.3302, 0.6808, 0.6441], ["O", 0.9942, 0.853, 0.8071], ["Ga", 0.3287, 0.5149, 0.6991], ["Ga", 0.715, 0.405, 0.8724], ["O", 0.973, 0.9728, 0.6439], ["O", 0.3148, 0.1585, 0.9666], ["Zr", 0.8347, 0.3387, 0.936], ["O", 0.258, 0.0559, 0.7452], ["O", 0.3043, 0.5967, 0.8937], ["O", 0.148, 0.3313, 0.6433], ["O", 0.2354, 0.9989, 0.9057], ["Ga", 0.6487, 0.1671, 0.7089], ["O", 0.3435, 0.8283, 0.6918], ["Zr", 0.2548, 0.878, 0.8724], ["O", 0.3784, 0.8206, 0.7749], ["Zr", 0.5488, 0.5129, 0.8271], ["O", 0.992, 0.4921, 0.6439], ["O", 0.6565, 0.1607, 0.8087], ["O", 0.6248, 0.7848, 0.9108], ["Zr", 0.1542, 0.1186, 0.7186], ["O", 0.986, 0.5082, 0.9627], ["O", 0.1726, 0.8339, 0.644], ["Ga", 0.7944, 0.2958, 0.7819], ["O", 0.1421, 0.1887, 0.809], ["O", 0.8118, 0.0572, 0.8531], ["O", 0.383, 0.514, 0.7986], ["O", 0.9884, 0.3776, 0.9051], ["O", 0.6692, 0.36, 0.6443], ["Zr", 0.8061, 0.8289, 0.7724], ["O", 0.4023, 0.8738, 0.8446], ["Ga", 0.4917, 0.6272, 0.8883], ["Zr", 0.9299, 0.1752, 0.8853], ["O", 0.8865, 0.4489, 0.8537], ["O", 0.4862, 0.1648, 0.692], ["O", 0.0037, 0.9876, 0.965], ["O", 0.533, 0.0315, 0.7405], ["O", 0.9228, 0.7853, 0.9114], ["Ga", 0.1678, 0.6719, 0.6713], ["O", 0.6731, 0.5071, 0.6942], ["O", 0.8176, 0.3235, 0.6908], ["O", 0.317, 0.332, 0.6977], ["O", 0.1274, 0.6885, 0.9084], ["O", 0.5377, 0.2521, 0.8596], ["Ga", 0.3366, 0.0021, 0.6702], ["O", 0.181, 0.299, 0.7495], ["O", 0.0917, 0.717, 0.8501], ["O", 0.484, 0.483, 0.6432], ["O", 0.6657, 0.3343, 0.9641], ["O", 0.3379, 0.6729, 0.9623], ["O", 0.1425, 0.1999, 0.9027], ["Ga", 0.8064, 0.8235, 0.9334], ["Zr", 0.9955, 0.3129, 0.673], ["Ga", 0.0426, 0.1817, 0.7752], ["O", 0.5602, 0.3612, 0.7997], ["Ga", 0.0682, 0.1438, 0.9405], ["O", 0.1579, 0.506, 0.69], ["Zr", 0.49, 0.346, 0.6728], ["Ga", 0.2922, 0.6962, 0.9256], ["O", 0.9817, 0.1433, 0.6954], ["Ga", 0.509, 0.1917, 0.8203], ["Ga", 0.6886, 0.6851, 0.709]]}, "structure_after_r2scan": {"lattice_angstrom": [[9.228, 5.328, 0.0], [-9.228, 5.328, 0.0], [0.0, 0.0, 45.142]], "sites_fractional": [["Si", 0.9966, 0.4958, 0.6068], ["Si", 0.1673, 0.8323, 0.6066], ["Si", 0.9966, 0.9955, 0.6074], ["Si", 0.164, 0.3319, 0.6075], ["Si", 0.3312, 0.6657, 0.6071], ["Si", 0.3348, 0.1658, 0.6071], ["Si", 0.4965, 0.4973, 0.6072], ["Si", 0.6666, 0.8343, 0.6066], ["Si", 0.4971, 0.9981, 0.607], ["Si", 0.667, 0.337, 0.6077], ["Si", 0.8353, 0.6654, 0.6073], ["Si", 0.8337, 0.1625, 0.6073], ["C", 0.1643, 0.6641, 0.5935], ["C", 0.3324, 0.9988, 0.5929], ["C", 0.1658, 0.1646, 0.5944], ["C", 0.3314, 0.4995, 0.5935], ["C", 0.4988, 0.8322, 0.5931], ["C", 0.4995, 0.3326, 0.5929], ["C", 0.6665, 0.6659, 0.5944], ["C", 0.8329, 0.9981, 0.5926], ["C", 0.6662, 0.1666, 0.5949], ["C", 0.833, 0.4991, 0.5929], ["C", 0.0009, 0.8322, 0.5931], ["C", 0.9975, 0.3308, 0.5929], ["Si", 0.166, 0.6659, 0.5515], ["Si", 0.333, 0.9998, 0.5512], ["Si", 0.1665, 0.1662, 0.5519], ["Si", 0.3329, 0.4999, 0.5516], ["Si", 0.4997, 0.833, 0.5514], ["Si", 0.5, 0.3331, 0.5514], ["Si", 0.6667, 0.6664, 0.5519], ["Si", 0.8334, 0.9998, 0.5512], ["Si", 0.6667, 0.1669, 0.552], ["Si", 0.8331, 0.4997, 0.5513], ["Si", 0.0003, 0.8332, 0.5514], ["Si", 0.9993, 0.3327, 0.5514], ["C", 0.1667, 0.5, 0.5375], ["C", 0.3333, 0.8333, 0.5375], ["C", 0.1667, 1.0, 0.5375], ["C", 0.3333, 0.3333, 0.5375], ["C", 0.5, 0.6667, 0.5375], ["C", 0.5, 0.1667, 0.5375], ["C", 0.6667, 0.5, 0.5375], ["C", 0.8333, 0.8333, 0.5375], ["C", 0.6667, 1.0, 0.5375], ["C", 0.8333, 0.3333, 0.5375], ["C", 0.0, 0.6667, 0.5375], ["C", 0.0, 0.1667, 0.5375], ["Si", 0.1667, 0.5, 0.4955], ["Si", 0.3333, 0.8333, 0.4955], ["Si", 0.1667, 1.0, 0.4955], ["Si", 0.3333, 0.3333, 0.4955], ["Si", 0.5, 0.6667, 0.4955], ["Si", 0.5, 0.1667, 0.4955], ["Si", 0.6667, 0.5, 0.4955], ["Si", 0.8333, 0.8333, 0.4955], ["Si", 0.6667, 1.0, 0.4955], ["Si", 0.8333, 0.3333, 0.4955], ["Si", 0.0, 0.6667, 0.4955], ["Si", 0.0, 0.1667, 0.4955], ["C", 0.1667, 0.6667, 0.4815], ["C", 0.3333, 0.0, 0.4815], ["C", 0.1667, 0.1667, 0.4815], ["C", 0.3333, 0.5, 0.4815], ["C", 0.5, 0.8333, 0.4815], ["C", 0.5, 0.3333, 0.4815], ["C", 0.6667, 0.6667, 0.4815], ["C", 0.8333, 0.0, 0.4815], ["C", 0.6667, 0.1667, 0.4815], ["C", 0.8333, 0.5, 0.4815], ["C", 0.0, 0.8333, 0.4815], ["C", 0.0, 0.3333, 0.4815], ["Si", 0.1667, 0.6667, 0.4397], ["Si", 0.3333, 0.0, 0.4397], ["Si", 0.1667, 0.1667, 0.4397], ["Si", 0.3333, 0.5, 0.4397], ["Si", 0.5, 0.8333, 0.4397], ["Si", 0.5, 0.3333, 0.4397], ["Si", 0.6667, 0.6667, 0.4397], ["Si", 0.8333, 0.0, 0.4397], ["Si", 0.6667, 0.1667, 0.4397], ["Si", 0.8333, 0.5, 0.4397], ["Si", 0.0, 0.8333, 0.4397], ["Si", 0.0, 0.3333, 0.4397], ["C", 1.0, 0.5, 0.4259], ["C", 0.1667, 0.8333, 0.4259], ["C", 0.0, 0.0, 0.4259], ["C", 0.1667, 0.3333, 0.4259], ["C", 0.3333, 0.6667, 0.4259], ["C", 0.3333, 0.1667, 0.4259], ["C", 0.5, 0.5, 0.4259], ["C", 0.6667, 0.8333, 0.4259], ["C", 0.5, 1.0, 0.4259], ["C", 0.6667, 0.3333, 0.4259], ["C", 0.8333, 0.6667, 0.4259], ["C", 0.8333, 0.1667, 0.4259], ["Si", 1.0, 0.5, 0.384], ["Si", 0.1667, 0.8333, 0.384], ["Si", 0.0, 0.0, 0.384], ["Si", 0.1667, 0.3333, 0.384], ["Si", 0.3333, 0.6667, 0.384], ["Si", 0.3333, 0.1667, 0.384], ["Si", 0.5, 0.5, 0.384], ["Si", 0.6667, 0.8333, 0.384], ["Si", 0.5, 1.0, 0.384], ["Si", 0.6667, 0.3333, 0.384], ["Si", 0.8333, 0.6667, 0.384], ["Si", 0.8333, 0.1667, 0.384], ["C", 0.1667, 0.6667, 0.37], ["C", 0.3333, 0.0, 0.37], ["C", 0.1667, 0.1667, 0.37], ["C", 0.3333, 0.5, 0.37], ["C", 0.5, 0.8333, 0.37], ["C", 0.5, 0.3333, 0.37], ["C", 0.6667, 0.6667, 0.37], ["C", 0.8333, 0.0, 0.37], ["C", 0.6667, 0.1667, 0.37], ["C", 0.8333, 0.5, 0.37], ["C", 0.0, 0.8333, 0.37], ["C", 0.0, 0.3333, 0.37], ["H", 0.1667, 0.6667, 0.3463], ["H", 0.3333, 0.0, 0.3463], ["H", 0.1667, 0.1667, 0.3463], ["H", 0.3333, 0.5, 0.3463], ["H", 0.5, 0.8333, 0.3463], ["H", 0.5, 0.3333, 0.3463], ["H", 0.6667, 0.6667, 0.3463], ["H", 0.8333, 0.0, 0.3463], ["H", 0.6667, 0.1667, 0.3463], ["H", 0.8333, 0.5, 0.3463], ["H", 0.0, 0.8333, 0.3463], ["H", 0.0, 0.3333, 0.3463], ["Si", 0.999, 0.5044, 0.9991], ["Si", 0.1681, 0.8347, 0.9998], ["Si", 0.0022, 0.0, 0.0016], ["Si", 0.1636, 0.3314, 0.9989], ["Si", 0.3345, 0.6671, 0.9981], ["Si", 0.3303, 0.1686, 0.0017], ["Si", 0.5031, 0.4997, 0.9981], ["Si", 0.6719, 0.8359, 0.0002], ["Si", 0.5053, 0.0016, 0.001], ["Si", 0.6655, 0.3341, 0.0006], ["Si", 0.8348, 0.6686, 0.0004], ["Si", 0.8322, 0.1687, 0.0004], ["C", 0.1681, 0.6679, 0.0128], ["C", 0.3356, 0.0008, 0.0134], ["C", 0.165, 0.168, 0.015], ["C", 0.3339, 0.4997, 0.0117], ["C", 0.5021, 0.8328, 0.0132], ["C", 0.4996, 0.3338, 0.014], ["C", 0.6676, 0.6678, 0.0134], ["C", 0.8359, 0.0032, 0.0141], ["C", 0.6673, 0.1684, 0.0146], ["C", 0.8329, 0.5013, 0.0139], ["C", 0.0023, 0.8338, 0.0144], ["C", 0.9997, 0.337, 0.0129], ["Si", 0.1667, 0.6665, 0.0552], ["Si", 0.3337, 0.9998, 0.0557], ["Si", 0.1661, 0.1672, 0.0562], ["Si", 0.3335, 0.4998, 0.0547], ["Si", 0.5003, 0.8327, 0.0555], ["Si", 0.5, 0.3337, 0.0557], ["Si", 0.6665, 0.6666, 0.0555], ["Si", 0.8338, 0.0008, 0.0559], ["Si", 0.6667, 0.1671, 0.0561], ["Si", 0.8333, 0.5002, 0.0557], ["Si", 0.0005, 0.8331, 0.056], ["Si", 0.9999, 0.3342, 0.0553], ["C", 0.1667, 0.5, 0.0696], ["C", 0.3333, 0.8333, 0.0696], ["C", 0.1667, 1.0, 0.0696], ["C", 0.3333, 0.3333, 0.0696], ["C", 0.5, 0.6667, 0.0696], ["C", 0.5, 0.1667, 0.0696], ["C", 0.6667, 0.5, 0.0696], ["C", 0.8333, 0.8333, 0.0696], ["C", 0.6667, 1.0, 0.0696], ["C", 0.8333, 0.3333, 0.0696], ["C", 0.0, 0.6667, 0.0696], ["C", 0.0, 0.1667, 0.0696], ["Si", 0.1667, 0.5, 0.1116], ["Si", 0.3333, 0.8333, 0.1116], ["Si", 0.1667, 1.0, 0.1116], ["Si", 0.3333, 0.3333, 0.1116], ["Si", 0.5, 0.6667, 0.1116], ["Si", 0.5, 0.1667, 0.1116], ["Si", 0.6667, 0.5, 0.1116], ["Si", 0.8333, 0.8333, 0.1116], ["Si", 0.6667, 1.0, 0.1116], ["Si", 0.8333, 0.3333, 0.1116], ["Si", 0.0, 0.6667, 0.1116], ["Si", 0.0, 0.1667, 0.1116], ["C", 0.1667, 0.6667, 0.1255], ["C", 0.3333, 0.0, 0.1255], ["C", 0.1667, 0.1667, 0.1255], ["C", 0.3333, 0.5, 0.1255], ["C", 0.5, 0.8333, 0.1255], ["C", 0.5, 0.3333, 0.1255], ["C", 0.6667, 0.6667, 0.1255], ["C", 0.8333, 0.0, 0.1255], ["C", 0.6667, 0.1667, 0.1255], ["C", 0.8333, 0.5, 0.1255], ["C", 0.0, 0.8333, 0.1255], ["C", 0.0, 0.3333, 0.1255], ["Si", 0.1667, 0.6667, 0.1673], ["Si", 0.3333, 0.0, 0.1673], ["Si", 0.1667, 0.1667, 0.1673], ["Si", 0.3333, 0.5, 0.1673], ["Si", 0.5, 0.8333, 0.1673], ["Si", 0.5, 0.3333, 0.1673], ["Si", 0.6667, 0.6667, 0.1673], ["Si", 0.8333, 0.0, 0.1673], ["Si", 0.6667, 0.1667, 0.1673], ["Si", 0.8333, 0.5, 0.1673], ["Si", 0.0, 0.8333, 0.1673], ["Si", 0.0, 0.3333, 0.1673], ["C", 1.0, 0.5, 0.1812], ["C", 0.1667, 0.8333, 0.1812], ["C", 0.0, 0.0, 0.1812], ["C", 0.1667, 0.3333, 0.1812], ["C", 0.3333, 0.6667, 0.1812], ["C", 0.3333, 0.1667, 0.1812], ["C", 0.5, 0.5, 0.1812], ["C", 0.6667, 0.8333, 0.1812], ["C", 0.5, 1.0, 0.1812], ["C", 0.6667, 0.3333, 0.1812], ["C", 0.8333, 0.6667, 0.1812], ["C", 0.8333, 0.1667, 0.1812], ["Si", 1.0, 0.5, 0.2231], ["Si", 0.1667, 0.8333, 0.2231], ["Si", 0.0, 0.0, 0.2231], ["Si", 0.1667, 0.3333, 0.2231], ["Si", 0.3333, 0.6667, 0.2231], ["Si", 0.3333, 0.1667, 0.2231], ["Si", 0.5, 0.5, 0.2231], ["Si", 0.6667, 0.8333, 0.2231], ["Si", 0.5, 1.0, 0.2231], ["Si", 0.6667, 0.3333, 0.2231], ["Si", 0.8333, 0.6667, 0.2231], ["Si", 0.8333, 0.1667, 0.2231], ["C", 0.1667, 0.6667, 0.2371], ["C", 0.3333, 0.0, 0.2371], ["C", 0.1667, 0.1667, 0.2371], ["C", 0.3333, 0.5, 0.2371], ["C", 0.5, 0.8333, 0.2371], ["C", 0.5, 0.3333, 0.2371], ["C", 0.6667, 0.6667, 0.2371], ["C", 0.8333, 0.0, 0.2371], ["C", 0.6667, 0.1667, 0.2371], ["C", 0.8333, 0.5, 0.2371], ["C", 0.0, 0.8333, 0.2371], ["C", 0.0, 0.3333, 0.2371], ["H", 0.1667, 0.6667, 0.2608], ["H", 0.3333, 0.0, 0.2608], ["H", 0.1667, 0.1667, 0.2608], ["H", 0.3333, 0.5, 0.2608], ["H", 0.5, 0.8333, 0.2608], ["H", 0.5, 0.3333, 0.2608], ["H", 0.6667, 0.6667, 0.2608], ["H", 0.8333, 0.0, 0.2608], ["H", 0.6667, 0.1667, 0.2608], ["H", 0.8333, 0.5, 0.2608], ["H", 0.0, 0.8333, 0.2608], ["H", 0.0, 0.3333, 0.2608], ["O", 0.845, 0.153, 0.6438], ["O", 0.4992, 0.4651, 0.8991], ["O", 0.2283, 0.5702, 0.8302], ["Ga", 0.8277, 0.9858, 0.6704], ["O", 0.3615, 0.3657, 0.8488], ["O", 0.473, 0.2309, 0.9184], ["Zr", 0.4889, 0.8227, 0.73], ["Ga", 0.0083, 0.7082, 0.9374], ["O", 0.3439, 0.5998, 0.7376], ["Ga", 0.3629, 0.4657, 0.7596], ["Zr", 0.6966, 0.4854, 0.7616], ["O", 0.846, 0.6814, 0.9641], ["Ga", 0.7564, 0.0598, 0.8166], ["Ga", 0.2244, 0.386, 0.8278], ["O", 0.1446, 0.3129, 0.9631], ["O", 0.6707, 0.8805, 0.7995], ["O", 0.8845, 0.505, 0.7935], ["Ga", 0.5801, 0.4213, 0.934], ["Zr", 0.3421, 0.2341, 0.8848], ["Zr", 0.9165, 0.6498, 0.8248], ["O", 0.354, 0.1648, 0.6434], ["O", 0.6529, 0.982, 0.693], ["O", 0.4192, 0.8973, 0.9126], ["Ga", 0.1793, 0.034, 0.8145], ["O", 0.7298, 0.3224, 0.7492], ["Ga", 0.3836, 0.0031, 0.7624], ["O", 0.7327, 0.1555, 0.9071], ["O", 0.6578, 0.8006, 0.7414], ["O", 0.6648, 0.8519, 0.6432], ["O", 0.7543, 0.4514, 0.9133], ["O", 0.8166, 0.6876, 0.7437], ["Zr", 0.6438, 0.9671, 0.9301], ["O", 0.8452, 0.8394, 0.6907], ["Ga", 0.8347, 0.5019, 0.6702], ["O", 0.3587, 0.0633, 0.8], ["O", 0.8531, 0.6648, 0.6434], ["O", 0.7324, 0.6453, 0.7984], ["O", 0.9822, 0.0169, 0.7542], ["O", 0.0772, 0.3307, 0.8557], ["O", 0.5233, 0.4733, 0.7444], ["O", 0.5254, 0.6735, 0.8469], ["O", 0.481, 0.9839, 0.6436], ["O", 0.1667, 0.9865, 0.6879], ["O", 0.8175, 0.1706, 0.9639], ["O", 0.7414, 0.5834, 0.8529], ["Zr", 0.4252, 0.749, 0.8151], ["Zr", 0.0993, 0.5271, 0.8695], ["Ga", 0.5034, 0.8355, 0.6645], ["O", 0.513, 0.684, 0.6923], ["O", 0.6928, 0.8514, 0.9637], ["O", 0.518, 0.4975, 0.9625], ["Zr", 0.3603, 0.037, 0.9402], ["O", 0.8822, 0.0325, 0.9211], ["Ga", 0.9944, 0.8268, 0.669], ["O", 0.0055, 0.6653, 0.6871], ["O", 0.5144, 0.0037, 0.964], ["O", 0.2594, 0.0561, 0.8523], ["O", 0.9039, 0.2053, 0.7901], ["O", 0.1735, 0.8404, 0.9624], ["O", 0.3314, 0.6808, 0.6438], ["O", 0.0064, 0.8639, 0.8073], ["Ga", 0.3332, 0.5153, 0.6994], ["Ga", 0.7269, 0.4225, 0.8734], ["O", 0.9747, 0.9717, 0.6435], ["O", 0.3121, 0.1594, 0.9659], ["Zr", 0.8351, 0.3357, 0.9361], ["O", 0.2682, 0.061, 0.7444], ["O", 0.3088, 0.6001, 0.8929], ["O", 0.1502, 0.3322, 0.6431], ["O", 0.2429, 0.0062, 0.905], ["Ga", 0.6512, 0.1604, 0.7062], ["O", 0.3484, 0.8283, 0.6917], ["Zr", 0.2694, 0.885, 0.8728], ["O", 0.39, 0.8277, 0.7742], ["Zr", 0.5563, 0.514, 0.8284], ["O", 0.991, 0.4888, 0.6438], ["O", 0.6708, 0.1727, 0.8101], ["O", 0.6205, 0.7942, 0.909], ["Zr", 0.1599, 0.1211, 0.7184], ["O", 0.9873, 0.5137, 0.962], ["O", 0.1746, 0.8355, 0.6439], ["Ga", 0.8116, 0.3101, 0.7837], ["O", 0.1536, 0.1957, 0.809], ["O", 0.8219, 0.0597, 0.8528], ["O", 0.3944, 0.5201, 0.7987], ["O", 0.9905, 0.3799, 0.9051], ["O", 0.6715, 0.361, 0.644], ["Zr", 0.8117, 0.8331, 0.7722], ["O", 0.4141, 0.8809, 0.8438], ["Ga", 0.4973, 0.6329, 0.8879], ["Zr", 0.9345, 0.1779, 0.8854], ["O", 0.8955, 0.4621, 0.8543], ["O", 0.49, 0.1641, 0.6909], ["O", 0.0046, 0.9911, 0.9649], ["O", 0.5426, 0.0366, 0.7394], ["O", 0.9328, 0.7893, 0.913], ["Ga", 0.1739, 0.6731, 0.6717], ["O", 0.6792, 0.5088, 0.6937], ["O", 0.8194, 0.3218, 0.6906], ["O", 0.321, 0.3323, 0.6974], ["O", 0.1319, 0.6887, 0.9083], ["O", 0.5503, 0.2765, 0.8586], ["Ga", 0.3387, 0.0036, 0.6691], ["O", 0.1903, 0.3028, 0.7495], ["O", 0.1058, 0.7273, 0.8503], ["O", 0.4849, 0.4817, 0.6431], ["O", 0.6679, 0.3342, 0.964], ["O", 0.3402, 0.6739, 0.9621], ["O", 0.1501, 0.2058, 0.9024], ["Ga", 0.839, 0.8428, 0.9386], ["Zr", 0.9997, 0.3131, 0.6728], ["Ga", 0.0518, 0.1852, 0.7753], ["O", 0.5658, 0.3668, 0.7995], ["Ga", 0.0788, 0.1527, 0.9405], ["O", 0.1623, 0.5062, 0.6899], ["Zr", 0.4954, 0.3476, 0.6724], ["Ga", 0.2971, 0.698, 0.9254], ["O", 0.9866, 0.1425, 0.6948], ["Ga", 0.5195, 0.1988, 0.8205], ["Ga", 0.6932, 0.6846, 0.7092]]}, "definitions": "The barrier for holes is the channel's valence edge less the insulator's, and that for electrons is the insulator's conduction edge less the channel's. By our own rule, the glass's valence edge passes over one filled level for every 20 anions, which in oxides usually puts it 0.2 to 0.7 eV under the highest, and with nitrogen can put it further. Its conduction edge passes over up to as many empty levels that are spread over fewer than ten atoms.", "run_times": ["r²SCAN and HSE06 on the channel's crystal (8 atoms): 8 s on 16 vCPUs (Intel Xeon).", "melt, quench and vibrations of the glass with PET-MAD, 6 runs (108 atoms): 845 to 2,530 s each on 4 vCPUs (AMD EPYC, Intel Xeon).", "r²SCAN relaxation of the glass in the DFT code, 6 runs (108 atoms): 100 to 278 s each on 16 vCPUs (AMD EPYC, Intel Xeon).", "levels of the glass in the DFT code, once with HSE06 and twice with dielectric-dependent PBE0, 6 runs (108 atoms): 224 to 487 s each on 16 vCPUs (AMD EPYC, Intel Xeon).", "melt and quench of the insulator on the channel with PET-MAD, 10 runs (288 atoms): 808 to 1,857 s each on 16 vCPUs (AMD EPYC, Intel Xeon).", "r²SCAN relaxation of the stack in the DFT code, 10 runs (384 atoms): 183 to 539 s each on 16 vCPUs (AMD EPYC, Intel Xeon)."]}